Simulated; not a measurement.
{"formula": "MgZnTeSe", "space_group": "R3m", "property": "band gap", "method": {"name": "HSE06, without phonons or spin–orbit coupling, but for the values that name the coupling", "program": "dft", "known_error": "In our tests on 150 semiconductors to which it gave 1 to 4 eV, HSE06 missed the measured gap by 0.3 eV on average, and was up to about 1 eV too narrow in ionic ones."}, "notes": ["The change that spin–orbit coupling makes to the gap is from HSE06 made self-consistent with it.", "In our tests on 16 gaps under 4 eV, HSE06 with the coupling was 0.2 eV narrower than measured on average, and it can be 1 eV narrower in an ionic crystal."], "values": {"band_gap_eV": 2.54, "gap_type": "direct", "valence_top_at": "Γ", "conduction_bottom_at": "Γ", "least_direct_gap_eV": 2.54, "band_gap_with_spin_orbit_eV": 2.25, "least_direct_gap_with_spin_orbit_eV": 2.25}, "structure": {"cell": {"a": 4.262, "c": 20.82}, "sites": [["Mg", "3a", 0, 0, 0], ["Zn", "3a", 0, 0, 0.4881], ["Te", "3a", 0, 0, 0.8654], ["Se", "3a", 0, 0, 0.3701]], "relaxed_in": "r²SCAN+rVV10", "starting_structure": "a calculated one, made by putting other elements into a structure from the Materials Project or the Crystallography Open Database and relaxing it with the learned potential PET-OMat"}, "ground_state": {"method": "r²SCAN+rVV10", "program": "dft", "energy_above_hull_meV_per_atom": 38, "band_gap_eV": 2.17, "band_gap_with_spin_orbit_eV": 1.92, "magnetic_order": "none"}, "run_times": {"this_property": ["HSE06 single point, 2 runs (4 atoms): 5 s (32 k-points) and 9 s (108 k-points) on 16 vCPUs (AMD EPYC).", "HSE06+SOC single point (4 atoms, 32 k-points): 45 s on 16 vCPUs (Intel Xeon).", "Together these used 16 vCPU-minutes."]}}